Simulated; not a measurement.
{"formula": "Sr3Ag3Al", "space_group": "C2/m", "property": "relaxed structure and formation energy", "method": {"name": "r²SCAN", "program": "dft", "known_error": "On alloys and other crystals with few anions or none in our tests, it missed measured formation enthalpies by 0.05 eV per atom and volumes by 1.5% on average. Its competing phases and elements may have used any of our builds. Put on one zero, their energies agreed within 0.13 meV per atom in nine of ten, but about one magnetic run in fifty ended in another state."}, "notes": ["A learned potential took the relaxation's first steps, and DFT finished it. No distortion of lower symmetry was looked for, except any that an order of spins or orbitals brings, so the crystal may be unstable against one.", "The hull is built from a list of measured and predicted phases of these elements, in the same method. Most of those were relaxed by a learned potential and then loosely by DFT, which in a few left the potential's cell as it was.", "In our tests the cohesive energies of 22 transition metals missed by 0.4 eV per atom on average, and a compound carries its elements' errors in proportion.", "The states at the Fermi level are averaged over about 0.1 eV.", "A label such as Sr1 counts that element's sites, in the structure's order.", "The formation energy is relative to fcc Sr (ferromagnetic in r²SCAN, unlike the real metal; the moments lower that metal by about 8 meV per Sr atom), fcc Ag and fcc Al.", "Our list of phases has no other structure of this formula, so none was compared."], "values": {"formation_energy_eV_per_atom": -0.268, "energy_above_hull_meV_per_atom": 24, "cohesive_energy_eV_per_atom": 2.78, "band_gap_eV": 0.0, "states_at_fermi_level_per_eV_per_atom": 0.63, "unenhanced_sommerfeld_coefficient_mJ_per_K2_per_mol_of_atoms": 1.48, "density_g_per_cm3": 5.0, "volume_Å3_per_atom": 29.12, "magnetic_order": "none", "dimensions_of_bonding": 3, "is_polar": false, "nearest_neighbours_Å": {"Ag–Al": 2.65, "Ag–Ag": 2.86, "Sr–Ag": 3.29}, "neighbours": {"Sr1": "7 Ag at 3.30 to 3.70 Å, 4 Al (1 at 3.38, 2 at 3.41 and 1 at 3.49 Å) and 4 Sr (1 at 3.86, 2 at 4.05 and 1 at 4.11 Å)", "Sr2": "7 Ag at 3.38 to 3.51 Å and 6 Sr (1 at 4.05, 1 at 4.07 and 4 at 4.21 Å)", "Sr3": "6 Ag at 3.29 to 3.58 Å, 2 Al at 3.61 Å and 6 Sr (3 at 4.05, 1 at 4.11 and 2 at 4.21 Å)", "Ag1": "3 Al (2 at 2.65 and 1 at 2.75 Å), 1 Ag at 3.15 Å and 5 Sr (1 at 3.29, 2 at 3.30 and 2 at 3.50 Å)", "Ag2": "2 Ag at 2.86 Å (115° apart) and 7 Sr at 3.38 to 3.48 Å", "Ag3": "1 Al at 2.83 Å, 1 Ag at 2.86 Å (Al–Ag–Ag 119°) and 7 Sr at 3.31 to 3.58 Å", "Al": "4 Ag (2 at 2.65, 1 at 2.75 and 1 at 2.83 Å), 6 Sr at 3.38 to 3.61 Å and 2 Al at 3.61 Å"}, "lowest_mixture_of_other_formulas": [{"formula": "SrAg", "space_group": "Pnma", "share_of_atoms": 0.743, "formation_energy_eV_per_atom": -0.289, "structure_is_from": "the Materials Project"}, {"formula": "SrAg2Al3", "space_group": "P6/mmm", "share_of_atoms": 0.171, "formation_energy_eV_per_atom": -0.302, "structure_is_from": "Alexandria"}, {"formula": "SrAl2", "space_group": "Imma", "share_of_atoms": 0.086, "formation_energy_eV_per_atom": -0.3, "structure_is_from": "the Materials Project"}], "energy_above_that_mixture_meV_per_atom": 24}, "structure": {"cell": {"a": 11.874, "b": 4.635, "c": 15.805, "beta": 110.39}, "sites": [["Sr", "4i", 0.0268, 0, 0.3865], ["Sr", "4i", 0.1033, 0, 0.9209], ["Sr", "4i", 0.2488, 0, 0.237], ["Ag", "4i", 0.3586, 0, 0.4588], ["Ag", "4i", 0.396, 0, 0.9197], ["Ag", "4i", 0.4462, 0, 0.7554], ["Al", "4i", 0.2535, 0, 0.5884]], "relaxed_in": "r²SCAN", "before_relaxation": {"source": "a calculated one from the Alexandria database", "space_group": "C2/m", "cell": {"a": 12, "b": 4.627, "c": 15.893, "beta": 110.32}, "sites": [["Sr", "4i", 0.0251, 0, 0.3856], ["Sr", "4i", 0.103, 0, 0.9207], ["Sr", "4i", 0.248, 0, 0.2361], ["Ag", "4i", 0.3604, 0, 0.4588], ["Ag", "4i", 0.393, 0, 0.9203], ["Ag", "4i", 0.4485, 0, 0.7555], ["Al", "4i", 0.2562, 0, 0.5887]]}}, "notes_on_the_results": {"notes": ["The relaxed crystal is itself among the listed phases, one from Alexandria.", "No lower state came from starting with parallel spins."]}, "run_times": {"relaxation_and_ground_state": ["The learned potential PET-MAD, first guess at the structure, which DFT may not use (14 atoms): 11 s on 4 vCPUs (AMD EPYC).", "r²SCAN single point (14 atoms, 25 k-points, spin-polarised): 46 s on 4 vCPUs (AMD EPYC).", "r²SCAN single point, 4 runs (14 atoms): from 7 s (108 k-points, light settings) to 24 s (288 k-points) on 16 vCPUs (AMD EPYC), summing to 65 s.", "r²SCAN relaxation (14 atoms, 108 k-points, 6 steps): 20 s on 16 vCPUs (AMD EPYC).", "r²SCAN single point with band energies (14 atoms, 120 k-points, bands at 178 k-points): 29 s on 16 vCPUs (AMD EPYC).", "Together these used 34 vCPU-minutes."]}}